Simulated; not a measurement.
{"step": "RhCl(CO)2* + AlH3* → AlH3Cl* + Rh(CO)2*", "face": "RhAl(110)", "about": "Part of a network of reactions for the thermal atomic layer deposition of RhAl on itself. The slab was cut from the crystal at rev-vdW-DF2's lattice (a = 2.990 Å), and is 6.4 Å thick, with its lowest 50% of atoms held and Al and Rh outermost. In rev-vdW-DF2 it had the lowest surface energy of 8 endings of 5 low-index faces that aren't polar, each in its smallest cell, at chemical potentials midway between those of the film's equilibria with its two neighbouring solids. In rev-vdW-DF2's tests of this slab with Cl, CO and an adatom, a finer k-mesh than the energies' moved an energy of adsorption by up to 0.04 eV (2.3%), a wider cell (where the site was the same) by 0.009 eV (0.5%), and more held layers by 0.06 eV (3.7%), where the percentages are of those energies' mean size.", "method": "Plane-wave PAW DFT in our DFT code. rev-vdW-DF2 made the structures and vibrations, from starts that learned potentials proposed, and r²SCAN+rVV10, optB88-vdW and RPBE are single points on those structures. optB88-vdW is close kin to rev-vdW-DF2, so their agreement shows little, and RPBE has no dispersion, so it binds large fragments too weakly. A star marks what is adsorbed. Each fragment is alone in its cell on a clean face, where a film that grows is crowded and rough. Energies are electronic, with no zero-point energy unless they say so. The slab is Al32Rh32, with its lowest 32 atoms held, in a cell of 1.01 nm² by 25 Å, with a dipole correction. Its k-mesh is 2×2 shifted for structures and 3×3 for energies, which are extrapolated from a Gaussian smearing of 0.2 eV. Each energy had a search for lower electronic states. rev-vdW-DF2's also tested for a magnet, and the other methods have spin only where it found one. Wavenumbers are with the slab held still, so by the reduced mass the stretch of a bond to one of its atoms is too low, by up to about half where that atom is much the lighter. Reactants and products are each at their lowest found, and apart, from runs that aren't among those timed here. For a metal complex that any cycle doses, a whole silane, H2, O2, O3 and N2O, that is only among the forms in which it lands from the gas. Atoms count as bonded within 1.22 times the sum of their covalent radii plus 0.1 Å, and hollows of different stacking aren't told apart.", "search": "The learned potential PET-MAD began 36 scans and 80 guesses with the bonds half made, and refined the lowest, which it also tried at 24 other places. Another learned potential climbed from 32 copies of the lowest tops. DFT tried 2 of the lowest paths, and a lower one may exist. Moves between sites and conformers are taken to be faster than the step. One calculator jumped between all these structures, which is the likely cause of any warning on its trajectory's energy.", "known_errors": ["Against 15 barriers of small molecules on Ru, Rh, Ir and NiAl, derived from measurements (three are those of functionals that match molecular beams, one of them RPBE), the mean absolute error was 0.41 eV (46% of the mean size) in rev-vdW-DF2, 0.50 (55%) in r²SCAN+rVV10, 0.35 (39%) in optB88-vdW and 0.16 (18%) in RPBE. On average rev-vdW-DF2 put the 7 from the gas 0.56 eV (77%) too low, the 5 splittings on the surface 0.29 eV (31%) too low and the 3 recombinations 0.28 eV (22%) too high. In rev-vdW-DF2, 29 differences between them of over 0.2 eV (0.87 on average) were 58% off, and 86% had the right sign. So rev-vdW-DF2 missed our pass mark (0.2 eV and 25%, with differences under 50% off and 85% right in sign). RPBE met it. Trends between faces are barely tested. No measured case had a halogen, a precursor or a large ligand, or was on Mo or a silicide.", "In all 26 whole reactions that were checked against tabulated enthalpies (of metal halides, carbonyls and RuO₄), all four methods put the way from the gaseous precursor to the film too far uphill, by a mean 1.6 to 1.9 eV a molecule (47% to 57% of the mean size). Their spread doesn't show this error, and how it's shared among the steps is unknown.", "A random 162 steps were searched again on PET-MAD alone, about three times as hard and from another seed. In rev-vdW-DF2 its top was over 0.1 eV lower (about 14% of a typical barrier) in 24, and that much higher in 11. Only 10 of the lower ones were converged saddles that lead to the products, and those were at most 0.5 eV lower.", "As a test of the program alone, VASP made r²SCAN+rVV10 single points on the same structures for 1099 steps of smaller fragments without spin. Its barriers differed from our DFT code's by a mean 0.004 eV (0.6% of their mean size), and by at most 0.03."], "outcome": "The top is a saddle that was converged on DFT's forces, with a negative curvature along its mode. DFT relaxations from its two sides gave the structures before and after it. Those could stop at 0.05 eV/Å, so either may be a shelf and no true minimum.", "top_above_the_reactants_eV": {"rev-vdW-DF2": 0.73, "r²SCAN+rVV10": 0.91, "optB88-vdW": 0.6, "RPBE": 0.68, "range": "0.31 eV, 42% of their mean size (0.31 eV without RPBE)"}, "reaction_energy_eV": {"rev-vdW-DF2": -0.95, "r²SCAN+rVV10": -0.92, "optB88-vdW": -1.02, "RPBE": -1.08, "range": "0.16 eV, 16% of their mean size (0.10 eV without RPBE)", "signs": "agree"}, "rates": {"about": "By transition-state theory, at kT/h over the highest in free energy of the top and the two sides, with no tunnelling, diffusion or count of equivalent paths. Where two fragments meet, a constant is per site, and is to be multiplied by both coverages. The adsorbate's atoms vibrate harmonically on a rigid slab, with imaginary modes and those under 50 cm⁻¹ raised to that, which understates the entropy of what is loosely bound.", "°C": [200, 300, 400], "forward": {"rev-vdW-DF2_zero_point_change_to_the_top_eV": 0.02, "rev-vdW-DF2_prefactor_over_the_top_at_300_°C_per_s": "4.4e+12", "log10_rate_constant_per_s": {"rev-vdW-DF2": [4.6, 6.0, 7.0], "r²SCAN+rVV10": [2.8, 4.5, 5.7], "optB88-vdW": [6.1, 7.2, 8.0], "RPBE": [5.1, 6.4, 7.4], "range": [3.3, 2.7, 2.3], "range_without_RPBE": [3.3, 2.7, 2.3]}}, "backward": {"rev-vdW-DF2_zero_point_change_to_the_top_eV": 0.0, "rev-vdW-DF2_prefactor_over_the_top_at_300_°C_per_s": "6.2e+12", "log10_rate_constant_per_s": {"rev-vdW-DF2": [-5.1, -2.0, 0.2], "r²SCAN+rVV10": [-6.7, -3.3, -0.9], "optB88-vdW": [-4.4, -1.4, 0.7], "RPBE": [-6.0, -2.7, -0.4], "range": [2.3, 1.9, 1.6], "range_without_RPBE": [2.3, 1.9, 1.6]}}}, "in_rev-vdW-DF2": {"apart": {"RhCl(CO)2*": "Rh to 1 Al and 2 Rh; C to 1 Rh (×2); Cl to 1 Al and 1 Rh", "AlH3*": "Al to 2 Al and 2 Rh; H to 1 Rh (×2)", "AlH3Cl*": "Al to 2 Al and 2 Rh; Cl to 1 Al; H to 1 Rh (×2)", "Rh(CO)2*": "Rh to 2 Al and 2 Rh; C to 1 Rh (×2)"}, "along_the_path": {"before": {"eV_against_the_top_on_the_structures_mesh": -0.09, "parting_Rh1–Cl6_Å": 2.43, "forming_Cl6–Al7_Å": 4.31, "bonded": "Rh to 2 Al and 2 Rh; C to 1 Rh; Cl to 1 Rh; Al to 2 Al and 2 Rh; H to 1 Rh; H to 1 Al"}, "top": {"eV_against_the_top_on_the_structures_mesh": 0.0, "parting_Rh1–Cl6_Å": 2.5, "forming_Cl6–Al7_Å": 3.39, "bonded": "Rh to 2 Al and 2 Rh; C to 1 Rh; Cl to 1 Rh; Al to 2 Al and 2 Rh; H to 1 Rh; H to 1 Al"}, "after": {"eV_against_the_top_on_the_structures_mesh": -0.82, "parting_Rh1–Cl6_Å": 3.98, "forming_Cl6–Al7_Å": 2.24, "bonded": "Rh to 2 Al and 2 Rh; C to 1 Rh (×2); Cl to 1 Rh; Al to 1 Al and 2 Rh; H to 2 Rh; H to 1 Al"}}, "at_the_top": {"bonds_to_the_slab_Å": {"Rh1–Al(s)": [2.42, 2.6], "Rh1–Rh(s)": [2.75, 3.15], "C4–Rh(s)": [2.06], "Cl6–Rh(s)": [2.56], "Al7–Rh(s)": [2.52, 2.58], "Al7–Al(s)": [2.64, 3.14], "H9–Rh(s)": [1.65], "H10–Al(s)": [1.8]}, "own_bonds_Å": {"Rh1–C2": 1.92, "C2–O3": 1.15, "Rh1–C4": 1.98, "C4–O5": 1.18, "Rh1–Cl6": 2.5, "Al7–H8": 1.58, "Al7–H9": 1.97, "Al7–H10": 1.74}, "bader_charge_e": -0.98, "bader_charges_e": {"Rh1": -0.31, "C2": 0.98, "O3": -1.1, "C4": 0.81, "O5": -1.11, "Cl6": -0.49, "Al7": 2.04}, "work_function_eV": {"clean": 5.05, "with_it": 5.42}, "d_band_centre_of_the_bonded_atoms_when_clean_eV": -1.61, "largest_move_of_a_slab_atom_Å": 0.2, "wavenumbers_cm-1": "32i 43 47 50 79 95 140 150 156 183 203 222 229 278 353 359 388 405 407 434 459 484 583 697 1179 1288 1724 1794 1914 2011", "structure_Å": "Rh1 0.00 0.00 1.89; C2 1.08 0.91 3.20; O3 1.75 1.51 3.91; C4 -1.53 1.24 1.97; O5 -2.12 1.84 2.80; Cl6 1.01 -2.27 2.19; Al7 -0.96 -5.01 1.94; H8 -0.43 -5.17 3.42; H9 -1.79 -6.76 1.54; H10 -2.36 -3.98 1.95; Al(s) 1.07 1.00 -0.04; Al(s) -0.81 -1.50 -0.08; Rh(s) 1.84 -1.57 -0.13; Rh(s) -1.64 1.00 -0.08; Al(s) -2.54 -3.86 0.16; Al(s) 1.03 -6.34 -0.09; Rh(s) 0.13 -3.99 -0.16; Rh(s) -1.57 -6.42 -0.06"}}, "notes": ["Past the top further bonds part, to give Rh(CO)2* + AlH2Cl* + H*, so the path doesn't end at the equation's products, and any backward rate follows only from detailed balance."], "run_times": ["a search for a fragment's poses with the learned potential PET-MAD (70 atoms): 886 s on 16 vCPUs (AMD EPYC).", "a search for a step's saddles with the learned potential PET-MAD (74 atoms): 2,016 s on 16 vCPUs (AMD EPYC).", "rev-vdW-DF2 search for a saddle and its ends in our DFT code, with the learned potential PET-MAD choosing the steps (74 atoms): 819 s on 16 vCPUs (AMD EPYC).", "rev-vdW-DF2 relaxation of a slab in our DFT code (64 atoms): 21 s on 16 vCPUs (AMD EPYC).", "rev-vdW-DF2 single point on a slab in our DFT code, with a search for lower electronic states, 3 runs (64 to 74 atoms): 12 to 190 s each on 16 vCPUs (AMD EPYC).", "r²SCAN+rVV10 single point on a slab in our DFT code, with a search for lower electronic states, 2 runs (64 to 74 atoms): 72 to 89 s each on 16 vCPUs (AMD EPYC).", "optB88-vdW single point on a slab in our DFT code, with a search for lower electronic states, 2 runs (64 to 74 atoms): 21 to 43 s each on 16 vCPUs (AMD EPYC, Intel Xeon).", "RPBE single point on a slab in our DFT code, with a search for lower electronic states, 2 runs (64 to 74 atoms): 18 to 24 s each on 16 vCPUs (AMD EPYC).", "searches for saddles and their ends with a learned potential, and not DFT (74 atoms): 9 s on one shared H100.", "rev-vdW-DF2 force constants of an adsorbate by finite differences in our DFT code, 2 runs (74 atoms): 347 to 364 s each on 16 vCPUs (Intel Xeon)."]}